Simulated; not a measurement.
{"formula": "V3O4F2", "space_group": "P2_1", "property": "refractive index and optical absorption", "method": {"name": "r²SCAN+U by independent particles, moved to HSE06's gap, without excitons, local fields, phonons or spin–orbit coupling", "program": "dft", "known_error": "We have no test on magnets, and in our tests on 54 other crystals with direct gaps over 1.2 eV, it missed the refractive index measured below the gap by 3% on average."}, "notes": ["HSE06 can hold up moments and open a false gap in a compound that is really a metal, as many with one d electron or a mixed valence are.", "The onsets share the error of HSE06's gap. In our tests on seven magnetic oxides of Ti or V, HSE06's gap was 0.9 to 2.2 eV wider than the measured one.", "Coordinates of k are in the reciprocal axes of the conventional cell.", "The remaining notes are on the crystal's structure and ground state.", "In our tests on oxides, the gap in r²SCAN with a U missed measured ones by 0.5 eV on average, and was about as often too wide as too narrow.", "r²SCAN+U can choose the wrong magnetic order, or give one to a crystal that really has none."], "caution": "Some of these results are doubtful; see the notes after them.", "values": {"refractive_index_at_long_wavelengths": 2.6, "electronic_permittivity": 6.78, "refractive_index_at_589_nm": 2.89, "refractive_index_at_589_nm_by_polarisation": {"at 22° from c": 2.54, "along b": 2.86, "at 25° from a": 3.23}, "birefringence_at_long_wavelengths": 0.254, "birefringence_at_589_nm": 0.684, "abbe_number": null, "onset_of_direct_absorption_at_1_per_μm_eV": 1.44, "onset_above_band_gap_eV": 0.0, "onset_of_direct_absorption_at_10_per_μm_eV": 1.46, "direct_absorption_at_589_nm_per_μm": 22, "efficiency_of_an_ideal_solar_cell_0.5_μm_thick_by_direct_absorption_percent": 32.9}, "structure": {"cell": {"a": 5.512, "b": 4.57, "c": 7.583, "beta": 92.97}, "sites": [["V", "2a", 0.0823, 0, 0.3473], ["V", "2a", 0.2675, 0.539, 0.0054], ["V", "2a", 0.3929, 0.0452, 0.6891], ["O", "2a", 0.1207, 0.8288, 0.5741], ["O", "2a", 0.2113, 0.3213, 0.7734], ["O", "2a", 0.2908, 0.7121, 0.2354], ["O", "2a", 0.444, 0.8323, 0.8943], ["F", "2a", 0.0569, 0.2142, 0.1], ["F", "2a", 0.3914, 0.2278, 0.4417]], "relaxed_in": "r²SCAN+U (U = 1 eV on V)", "starting_structure": "a calculated one from the Materials Project"}, "ground_state": {"method": "r²SCAN+U", "program": "dft", "energy_above_hull_meV_per_atom": 9, "magnetic_order": "ferromagnetic"}, "notes_on_the_results": {"notes": ["Every transition is moved up by 1.00 eV, which makes the least direct gap 1.44 eV, as in HSE06. That is also its band gap.", "The transition across r²SCAN+U's least direct gap, at a point near k = (0.21, 0.14, 0.31), is weak: its Kane energy 2|p|²/m is 0.04 eV, as a mean over polarisations. No transition at that point up to 3.0 eV higher has a mean Kane energy of 1 eV. But absorption is strong just above that gap, so the transition across the least direct gap doesn't describe the edge.", "Up to 8 eV, the mean ε₂, smoothed by 0.1 eV, has peaks of 5.6 at 1.6 eV, 5.8 at 2.2 eV and 4.0 at 5.6 eV.", "Light of 589 nm lies above the direct gap, so the index there is the real part of a complex one, which we haven't tested and which can change fast with the wavelength. The mean index doesn't rise from 656 nm to 486, where it is 2.63 and 2.05, so it has no Abbe number.", "Sunlight (AM1.5G) offers 31.3 mA/cm² above the band gap of 1.44 eV, of which a film 500 nm thick on a mirror, with no reflection at its front, absorbs 31.3. With only the radiative loss of a perfect absorber with that gap, a film's efficiency would be 32.9%. That is as uncertain as the absorption near the edge.", "The shift exceeds the gap that it corrects, so the strength of the absorption near the edge is uncertain. Where that absorption is strong, the index is uncertain too, even at long wavelengths. In a magnet one shift for all transitions is crude, and those within an ion's own shell, which colour many such crystals, are missing.", "The remaining notes are on the crystal's structure and ground state.", "Another structure of this formula, one from the Materials Project in space group Pmn2_1, lies 8 meV per atom below the crystal."]}, "run_times": {"this_property": ["HSE06 single point with band energies (18 atoms, 48 k-points, bands at 9 k-points, spin-polarised): 94 s on 16 vCPUs (AMD EPYC).", "r²SCAN+U single point with independent-particle optics (18 atoms, 192 k-points, 158 bands, k·p interpolation between the k-points, spin-polarised): 1.8 min on 16 vCPUs (AMD EPYC).", "r²SCAN+U single point with independent-particle optics (18 atoms, 192 k-points, 1 k-point for the optics, 51 empty bands, spin-polarised): 97 s on 16 vCPUs (AMD EPYC).", "Together these used 79 vCPU-minutes."]}}